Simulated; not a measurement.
{"formula": "YTe", "space_group": "P6_3/mmc", "property": "plasma frequency and Fermi velocity", "method": {"name": "r²SCAN+rVV10", "program": "The DFT code and BoltzTraP2 26.3.1", "known_error": "In our tests on 28 metals, its plasma frequencies missed the measured ones by 13% in the median and were mostly too high, most of all in the magnets Fe and FeSn, at 1.7 and 2.6 times the measured."}, "notes": ["BoltzTraP2 interpolated the bands from 208 irreducible k-points. The sums over the Fermi surface are at 300 K, without spin–orbit coupling. The plasma frequency is Drude's, unscreened. All electrons are taken to have one mean free path λ, which isn't calculated. Correlations that make electrons heavier are left out."], "values": {"plasma_frequency_eV": 2.39, "rms_fermi_velocity_1e5_m_per_s": 4.01, "resistivity_times_mean_free_path_1e-16_ohm_m2": 39.8, "lowest_plasma_frequency_eV": 2.06, "highest_plasma_frequency_eV": 2.54, "resistivity_times_mean_free_path_along_best_axis_1e-16_ohm_m2": 38.0, "resistivity_times_mean_free_path_along_worst_axis_1e-16_ohm_m2": 43.9}, "structure": {"cell": {"a": 4.276, "c": 14.66}, "sites": [["Y", "4f", "1/3", "2/3", 0.6179], ["Te", "2a", 0, 0, 0], ["Te", "2c", "1/3", "2/3", 0.25]], "relaxed_in": "r²SCAN+rVV10", "starting_structure": "a calculated one from the Open Quantum Materials Database"}, "ground_state": {"method": "r²SCAN+rVV10", "program": "dft", "energy_above_hull_meV_per_atom": 0, "magnetic_order": "none"}, "notes_on_the_results": {"notes": ["The plasma frequency is 2.54 eV in the ab plane and 2.06 along c, with a root mean square of 2.39. On their own k-mesh, these sums have 0.40 states per eV and atom at the Fermi level.", "The resistivity times λ is 38.0 × 10⁻¹⁶ Ω m² in the ab plane and 43.9 along c, with a harmonic mean of 39.8."]}, "run_times": {"this_property": ["r²SCAN+rVV10 single point with band energies (8 atoms, 243 k-points, bands at 48 k-points): 13 s on 4 vCPUs (AMD EPYC).", "r²SCAN+rVV10 single point with band energies, 4 runs (8 atoms, 243 k-points): from 8 s (bands at 81 k-points) to 14 s (bands at 320 k-points) on 16 vCPUs (AMD EPYC), summing to 43 s.", "BoltzTraP2, band interpolation and Boltzmann transport, 3 runs (8 atoms, 6 bands): from 5 s (48 irreducible k-points) to 7 s (208 irreducible k-points) on 4 vCPUs (AMD EPYC), summing to 17 s.", "Together these used 13 vCPU-minutes."]}}